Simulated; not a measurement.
{"formula": "Dy2AlGe2", "space_group": "P4/mbm", "property": "a calculation that gave no result", "of": {"calculation": "a search for hops in a learned potential", "settings": {"ion": "Dy", "by": "vacancy"}}, "method": {"name": "a search for hops in a learned potential, for the crystal as relaxed in r²SCAN", "program": "UPET 0.3.1, and our DFT code"}, "notes": ["The remaining notes are on the crystal's structure and ground state.", "Dy is calculated as trivalent, with its 4f electrons held in the core, so their moment and levels are left out. Its PAW file is pslibrary's, regenerated with an added f projector that was set by agreement with VASP."], "structure": {"cell": {"a": 6.943, "c": 4.319}, "sites": [["Dy", "4g", 0.1768, 0.6768, 0], ["Al", "2b", 0, 0, 0.5], ["Ge", "4h", 0.371, 0.871, 0.5]], "relaxed_in": "r²SCAN", "starting_structure": "a measured one from the Crystallography Open Database"}, "ground_state": {"method": "r²SCAN", "program": "our DFT code", "energy_above_hull_meV_per_atom": 18, "magnetic_order_without_4f_moments": "none"}, "notes_on_the_results": {"notes": ["No barrier is given for Dy by vacancies in all three directions, since the lowest path that was found between Dy's own sites needs a hop of 5.63 Å, while Al's lie 3.35 Å from them, so that a cycle of jumps through those, which isn't tried, may be lower. So DFT had no sound path to calculate. The search ran in the learned potential PET-OMat, in a supercell of 60 atoms that repeats every 9.8 Å, with the crystal's lattice held. The vacancy and its saddles were then relaxed again in a cell of 240 atoms (19.0 Å), whose energies are given. Energies are counted from the vacancy's lowest form. The lowest hops are one of 3.62 Å in the ab plane, with its saddle at 2.04 eV; one of 5.63 Å, at 2.85 eV (3.49 in the smaller cell); one of 3.47 Å along ⟨110⟩, at 3.12 eV; one of 5.12 Å along ⟨210⟩, at 3.80 eV; one of 4.32 Å along c, at 4.20 eV. Of 6 candidate hops, 5 were followed to a saddle. The search dropped 1 of the 6 beforehand, for lying over about 5 eV halfway or for sliding to another resting place. As the potential relaxes them, without DFT, the hops that it followed to a saddle cross the crystal in all three directions at 2.85 eV, which fails a check and may be far off. That figure doesn't count as a value. Every barrier, place, length and energy here, but the perfect crystal's, comes from structures that the learned potential relaxed and DFT didn't. In the supercell the potential has 2.06 eV for the saddle that limits its own easiest path, and on the same structures, with no atom moved, a second potential, MACE-MPA-0, has 1.76 eV."]}, "run_times": {"this_calculation": ["The learned potential PET-OMat, relaxations and nudged elastic bands for a vacancy's hops, then single points of the smaller cell in MACE-MPA-0 (59 atoms, at least 5 paths, minima and saddles relaxed again with 239 atoms): 50 min on 16 vCPUs (AMD EPYC)."]}}